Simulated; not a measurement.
{"formula": "Sc4AuC2S", "space_group": "P-6m2", "property": "plasma frequency and Fermi velocity", "method": {"name": "r²SCAN", "program": "The DFT code and BoltzTraP2 26.3.1", "known_error": "In our tests on 28 metals, its plasma frequencies missed the measured ones by 13% in the median and were mostly too high, most of all in the magnets Fe and FeSn, at 1.7 and 2.6 times the measured."}, "notes": ["BoltzTraP2 interpolated the bands from 375 irreducible k-points. The sums over the Fermi surface are at 300 K, without spin–orbit coupling. The plasma frequency is Drude's, unscreened. All electrons are taken to have one mean free path λ, which isn't calculated. Correlations that make electrons heavier are left out.", "These are the figures of the magnetic order that is given, and can change much with that order."], "caution": "The crystal's structure or ground state is in some doubt; see the notes after the results.", "structure": {"cell": {"a": 3.428, "c": 12.628}, "sites": [["Sc", "2g", 0, 0, 0.3609], ["Sc", "2h", "1/3", "2/3", 0.1694], ["Au", "1a", 0, 0, 0], ["C", "2i", "2/3", "1/3", 0.2626], ["S", "1d", "1/3", "2/3", 0.5]], "relaxed_in": "r²SCAN", "starting_structure": "a calculated one from the Open Quantum Materials Database"}, "values": {"plasma_frequency_eV": 2.43, "rms_fermi_velocity_1e5_m_per_s": 3.67, "resistivity_times_mean_free_path_1e-16_ohm_m2": 32.9, "lowest_plasma_frequency_eV": 1.01, "highest_plasma_frequency_eV": 2.89, "resistivity_times_mean_free_path_along_best_axis_1e-16_ohm_m2": 23.5, "resistivity_times_mean_free_path_along_worst_axis_1e-16_ohm_m2": 165, "spin_polarisation_of_current_percent": 6}, "ground_state": {"method": "r²SCAN", "program": "dft", "energy_above_hull_meV_per_atom": 19, "magnetic_order": "ferromagnetic", "kind_of_order_is_decided_in_this_method": false}, "notes_on_the_results": {"notes": ["The plasma frequency is 2.89 eV in the ab plane and 1.01 along c, with a root mean square of 2.43.", "The resistivity times λ is 23.5 × 10⁻¹⁶ Ω m² in the ab plane and 165 along c, with a harmonic mean of 32.9.", "The mean plasma frequency is 1.77 eV for the majority spin and 1.67 eV for the minority spin, which add in squares. In these sums the two spins have 0.18 and 0.09 states per eV and atom, with root-mean-square velocities of 3.27 and 4.36 × 10⁵ m/s. With one relaxation time, the current's spin polarisation is 6%, in favour of the majority spin.", "The remaining notes are on the crystal's structure and ground state.", "The magnetic order is undecided, since a rougher run with opposed spins, which are slight within the atomic spheres, ended near or below parallel spins and wasn't followed up. DFT often gives a metal weak moments that the real one lacks, so this one's may not be real."]}, "run_times": {"this_property": ["r²SCAN single point with band energies, 5 runs (8 atoms, 900 k-points, spin-polarised): from 16 s (bands at 72 k-points) to 25 s (bands at 320 k-points) on 16 vCPUs (AMD EPYC), summing to 1.8 min.", "BoltzTraP2, band interpolation and Boltzmann transport, 3 runs (8 atoms, 7 bands): from 3 s (72 irreducible k-points) to 5 s (375 irreducible k-points) on 4 vCPUs (AMD EPYC), summing to 12 s.", "Together these used 29 vCPU-minutes."]}}